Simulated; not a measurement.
{"material": "amorphous Si₅₅B₂₃Al₂₂ oxide", "nominal_atomic_percent": {"Al": 7.93, "B": 8.29, "O": 63.96, "Si": 19.82}, "how_its_cells_were_made": "The learned potential PET-MAD-S 1.6 cooled 6 melts of about 99 atoms (starting temperature 4300 to 4500 K) at 120 K/ps, with its pressure corrected to DFT's, to 45% of their starting temperature, and then to 300 K in a few ps. VASP, in r²SCAN+rVV10 without spin, then relaxed each glass's atoms and volume at 0 K. Springs kept the hot anions from pairing. So fast a quench leaves more disorder than a real glass has, and the composition may really crystallise or unmix.", "cell": "Number 6 of 6. One cell's values scatter about the glass's.", "atoms_in_the_cell": {"Al": 8, "B": 8, "O": 64, "Si": 20}, "structure": {"method": "A learned potential's quench, last relaxed in r²SCAN+rVV10 by our DFT code.", "cubic_cell_side_angstrom": 11.321, "positions_angstrom": {"Al": [[3.43, 8.43, 6.34], [2.19, 9.28, 1.81], [10.66, 2.89, 4.04], [0.06, 1.84, 11.23], [4.01, 0.68, 2.39], [0.78, 4.9, 0.48], [6.13, 8.73, 6.33], [0.07, 11.13, 2.37]], "B": [[1.58, 4.73, 4.23], [6.3, 4.3, 4.18], [4.02, 10.62, 4.93], [0.83, 3.64, 9.33], [8.37, 8.27, 5.17], [2.32, 6.38, 2.34], [9.86, 4.27, 6.3], [6.67, 1.68, 7.39]], "O": [[11.28, 8.61, 7.57], [0.12, 9.92, 5.3], [9.46, 10.4, 6.75], [4.66, 6.63, 0.38], [11.27, 6.16, 1.26], [4.21, 4.92, 7.92], [1.51, 6.47, 7.68], [4.68, 9.64, 5.72], [1.6, 4.81, 5.58], [9.51, 3.45, 2.92], [8.41, 10.14, 10.94], [3.34, 4.67, 10.32], [5.99, 4.6, 5.47], [2.61, 7.67, 2.15], [4.71, 4.12, 1.2], [5.29, 1.54, 1.63], [1.43, 10.16, 3.16], [5.54, 3.39, 3.51], [5.35, 3.08, 9.85], [0.86, 0.86, 1.17], [9.57, 7.96, 5.77], [10.66, 5.2, 6.91], [0.64, 3.21, 1.09], [3.41, 10.59, 1.27], [7.24, 3.38, 1.49], [1.32, 3.88, 8.05], [0.78, 9.43, 0.81], [4.99, 7.09, 9.22], [9.3, 7.7, 0.15], [0.72, 2.36, 9.74], [0.09, 1.42, 3.33], [7.39, 4.89, 3.62], [2.43, 5.48, 1.18], [4.33, 9.1, 10.74], [1.07, 8.15, 9.83], [7.2, 7.71, 5.48], [2.76, 1.87, 2.61], [8.38, 9.34, 4.29], [4.53, 11.12, 3.81], [7.0, 9.73, 7.43], [2.62, 8.78, 7.79], [7.56, 0.93, 6.68], [0.52, 4.7, 10.13], [6.75, 8.06, 10.86], [2.1, 5.79, 3.53], [7.69, 8.99, 1.8], [10.37, 3.19, 5.68], [6.64, 3.03, 7.39], [4.84, 7.38, 6.73], [2.15, 10.52, 10.23], [10.84, 10.35, 9.95], [9.81, 1.15, 11.06], [0.98, 3.64, 3.58], [2.7, 10.86, 5.34], [8.62, 0.18, 8.87], [2.3, 8.36, 5.01], [9.8, 7.77, 2.72], [6.66, 5.67, 7.73], [8.74, 5.57, 1.51], [4.44, 0.46, 10.38], [5.78, 0.99, 8.2], [8.53, 4.51, 6.31], [3.47, 2.37, 8.64], [9.86, 10.44, 2.41]], "Si": [[7.01, 4.45, 6.71], [1.29, 7.98, 8.22], [9.81, 6.79, 1.41], [8.11, 10.91, 7.45], [9.43, 11.15, 10.22], [8.27, 4.29, 2.37], [10.43, 9.2, 6.36], [4.79, 1.62, 9.3], [0.95, 5.08, 7.05], [8.96, 9.18, 2.81], [5.16, 6.24, 7.89], [1.61, 9.79, 4.77], [0.81, 9.6, 10.52], [1.23, 2.21, 2.33], [5.71, 3.04, 1.91], [8.03, 8.72, 0.24], [5.2, 7.75, 10.66], [3.9, 5.21, 0.41], [3.61, 10.53, 10.91], [4.04, 3.83, 9.12]]}}, "density": {"method": "The volume that VASP's r²SCAN+rVV10 gave after the learned potential's quench.", "known_error": "It was 4% from the measured density (root mean square) in 45 oxide glasses and dense films.", "g_per_cm3": 2.16}, "thermal_conductivity": {"method": "Calculated by the harmonic theory of Allen and Feldman, in r²SCAN+rVV10 without spin, by our plane-wave PAW DFT code. That relaxed the cell's atoms again at its volume, to 0.003 eV/Å, and found its force constants by perturbation theory, at 500 eV and Γ. They were interpolated to 4×4×4 wavevectors, with the long-ranged forces of the Born charges. A mode's diffusivity sums its couplings to the others by the heat flux, and we gave that sum's delta function a Gaussian's standard deviation of 1.6 meV, which is four spacings of the lower half of the modes. The modes have Bose–Einstein statistics, and the structure is frozen at every temperature. Anharmonicity, the long free paths of sound waves, any electrons' heat and a film's interfaces are left out.", "known_error": "It usually reads low, and it failed its check on films. For about 55 bulk oxide glasses at room temperature, it gave a median 0.8 of the measured value, and 0.65 to 1.1 for eight in ten. About a quarter of those were measured as diffusivities, which we multiplied by our own heat capacities. For 19 oxide and nitride films the median was 0.8 too, but that range was 0.5 to 1.6, and it predicted the changes between one laboratory's films no better than assuming none. In–Zn and In–Ga–Zn oxides read 0.45 to 0.75, and no oxide of Hf or Zr could be checked. Other temperatures are nearly unchecked, and the cold values can be much lower still, as Si₃N₄'s was at 100 K.", "at_300_k_w_per_m_k": 0.826, "along_x_y_and_z_at_300_k_w_per_m_k": [0.798, 0.867, 0.814], "by_temperature_w_per_m_k": {"100 K": 0.411, "150 K": 0.57, "200 K": 0.682, "250 K": 0.764, "300 K": 0.826, "400 K": 0.912, "500 K": 0.965, "600 K": 1.0}}, "dielectric_response": {"method": "Perturbation theory in r²SCAN+rVV10 by our DFT code, on a shifted 2×2×2 mesh, with the ions' part from the harmonic modes at Γ. One soft mode can dominate that part in a cell.", "known_error": "These weren't themselves checked against measurements. In 356 oxide cells both constants were a median 2% above those of a method in VASP, whose static constant erred by about 25% against measured oxides. That one was 1.6 to 1.8 times too high for five of nine films with much La or Zr, and only 0.4 to 0.6 of the four highest measured constants, those of Nb₂O₅, SrTa₂O₆, LaLuO₃ and a bismuth borate.", "electronic_dielectric_constant": 2.16, "static_dielectric_constant": 4.56, "mean_born_charges_e": {"Al": 2.63, "B": 2.18, "O": -1.6, "Si": 3.18}}, "run_times": ["r²SCAN+rVV10 relaxation, perturbation theory with a field and Allen–Feldman sums in our DFT code (100 atoms): 422 s on 16 vCPUs (AMD EPYC)."]}